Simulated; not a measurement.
{"formula": "BiSbTe3", "space_group": "R3m", "property": "spin–orbit splittings at the band edges", "method": {"name": "r²SCAN with spin–orbit coupling", "program": "dft", "known_error": "In our tests on 11 semiconductors with no atom heavier than tellurium, r²SCAN's split-off energies were typically 5% under the measured ones (in Carrier and Wei, arXiv:cond-mat/0403409), while its gaps are usually too narrow, and its spin splittings have had only one test against measurement (Sakano et al., arXiv:1205.3005)."}, "notes": ["The bands, and so the gap, were made self-consistent with spin–orbit coupling, with no atom moved.", "The remaining notes are on the crystal's structure and ground state.", "Without spin–orbit coupling, the gap in r²SCAN+rVV10 of a compound of Pb, Bi or Po can be far wider than the real one, as it is in PbTe and Bi₂Te₃.", "With spin–orbit coupling a gap in r²SCAN+rVV10 is usually too narrow, so it needn't be nearer the real one than the gap without."], "structure": {"cell": {"a": 4.338, "c": 31.257}, "sites": [["Bi", "3a", 0, 0, 0], ["Sb", "3a", 0, 0, 0.2046], ["Te", "3a", 0, 0, 0.3893], ["Te", "3a", 0, 0, 0.6006], ["Te", "3a", 0, 0, 0.8181]], "relaxed_in": "r²SCAN+rVV10", "starting_structure": "a calculated one from the Materials Project"}, "values": {"r²SCAN_gap_without_the_coupling_eV": 0.51, "r²SCAN_gap_with_the_coupling_eV": 0.0}, "ground_state": {"method": "r²SCAN+rVV10", "program": "dft", "energy_above_hull_meV_per_atom": 2, "magnetic_order": "none"}, "notes_on_the_results": {"notes": ["With the coupling any gap is under 0.05 eV in this functional, so there are no band edges to tell of.", "HSE06 with the coupling keeps a gap, of 0.06 eV."]}, "run_times": {"this_property": ["r²SCAN single point, 2 runs (5 atoms): 4 s (64 k-points) and 10 s (338 k-points) on 4 vCPUs (AMD EPYC).", "r²SCAN single point with band energies, 3 runs (5 atoms, 144 k-points): from 7 s (bands at 14 k-points) to 13 s (bands at 88 k-points) on 4 vCPUs (AMD EPYC), summing to 27 s.", "r²SCAN+SOC single point with band energies (5 atoms, 100 k-points, with a search for the band edges): 74 s on 16 vCPUs (AMD EPYC).", "Together these used 22 vCPU-minutes."]}}